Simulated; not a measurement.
{"formula": "Zn2GeSiN4", "space_group": "P2_1", "property": "point defect", "of": {"defect": "C on N's site", "site": ["N", "2a", 0.4361, 0.8653, 0.3879]}, "method": {"name": "DD-RSH-CAM supercell at one k-point, with the atoms held where r²SCAN left them after a search in PBEsol, and corrected for its size, with a higher spin's energy counted from its closed shell's by a second code", "program": "VASP 6.6.1, with our DFT code for the band gap and the permittivities, our DFT code for the energy of a higher spin against its closed shell, and pydefect 0.10.1 for the correction", "known_error": "Four deep acceptors' levels were 0.4 to 1.2 eV deeper than measured. None of those checks against measurement had a state whose energy was counted from its closed shell's by a second code, as one is here."}, "notes": ["The remaining notes are on the crystal's structure and ground state.", "The gap in r²SCAN is typically 20 to 30% too narrow, by our tests."], "caution": "Some of these results are doubtful; see the notes after them.", "values": {"host_band_gap_eV": 4.8, "stable_charges": null, "transition_levels": [{"charges": "+3/+1", "above_valence_band_eV": null, "below_conduction_band_eV": null}, {"charges": "+1/0", "above_valence_band_eV": null, "below_conduction_band_eV": null}, {"charges": "0/-1", "above_valence_band_eV": 2.18, "below_conduction_band_eV": 2.62}]}, "structure": {"cell": {"a": 5.343, "b": 5.098, "c": 6.342, "beta": 90.25}, "sites": [["Zn", "2a", 0.0787, 0, 0.3721], ["Zn", "2a", 0.4106, 0.5009, 0.8788], ["Ge", "2a", 0.4245, 0.503, 0.3704], ["Si", "2a", 0.0742, -0.0011, 0.8786], ["N", "2a", 0.0573, 0.3423, 0.9035], ["N", "2a", 0.091, 0.4007, 0.3482], ["N", "2a", 0.3864, 0.8991, 0.8603], ["N", "2a", 0.4361, 0.8653, 0.3879]], "relaxed_in": "r²SCAN", "starting_structure": "a calculated one from the Materials Project"}, "ground_state": {"method": "r²SCAN", "program": "our DFT code", "energy_above_hull_meV_per_atom": 6, "magnetic_order": "none"}, "notes_on_the_results": {"notes": ["Charges from +3 to −1 were calculated, in a supercell of 64 atoms whose images lie 9.7 Å apart. There, at one mean-value k-point, away from Γ, VASP relaxed 18 defect structures with PBEsol, and then, with r²SCAN, the best at each charge that the defect held. A relaxation stops, often at its first step in the second functional, once it is predicted to gain under 4 meV more in the first or 8 meV in the second, and that gain is counted. One that runs out of steps may have up to 50 meV left. The size correction (after Kumagai and Oba) uses a static permittivity of 9.3 to 10.1 by axis. Of three sites it is on the one that is lowest at a charge of −1, by 0.24 and 0.55 eV in PBEsol. Its other charges were started only there, and on another site its levels may differ. Of the four sites that N has, only three were calculated.", "VASP then ran DD-RSH-CAM on six of the defect's structures and on the perfect cell, with the atoms held. Those are the states that were stable in r²SCAN or might become so, and the hybrid hasn't tested any other charge. The valence-band top is the perfect cell's highest level, moved by r²SCAN's step from its k-point to the true top, and the gap of 4.8 eV is DD-RSH-CAM's by our DFT code. DD-RSH-CAM's share of exact exchange falls from 100% at short range to 20% at long range, which is the inverse of the crystal's electronic permittivity, and is half way between at 0.3 Å.", "The level (0/−1) lies 2.18 eV above the valence-band top and 2.62 eV below the conduction-band bottom.", "At a charge of −1, it has 2 Ge at 1.85 Å and 2 Zn at 1.96 Å, where N had 2 Ge at 1.85 Å and 2 Zn at 2.01 to 2.03 Å. At a charge of 0, with one unpaired electron and 51% of the atoms' spin on one C, it has 2 Ge at 1.90 Å and 2 Zn at 2.01 to 2.06 Å, where N had 2 Ge at 1.85 Å and 2 Zn at 2.01 to 2.03 Å. At a charge of +1, with two unpaired electrons and 45% of the atoms' spin on one C, it has 2 Ge at 1.94 Å and 2 Zn at 2.07 Å, where N had 2 Ge at 1.85 Å and 2 Zn at 2.01 to 2.03 Å. At a charge of +3, it has 1 N at 1.33 Å and 2 Ge at 1.94 Å, where N had 2 Ge at 1.85 Å and 2 Zn at 2.01 to 2.03 Å (of which 2 Zn are now 2.69 to 2.75 Å away), and lies 0.8 Å off the site, and one N atom has moved 0.9 Å towards the defect's site.", "Where a closed shell's last filled and first empty orbitals lay close in energy and were at least partly localised, our DFT code relaxed it in r²SCAN both without spin and as a triplet. For the charge of +1, where they lay 0.12 eV apart, the triplet was then relaxed in VASP too, and there it lies 0.32 eV lower than the closed shell, and so takes its place. Our DFT code then ran DD-RSH-CAM on both spins, each held at its own structure in r²SCAN. The higher spin's energy is VASP's for the closed shell plus our DFT code's difference, and its atoms' spins are our DFT code's, by Hirshfeld's partition. In DD-RSH-CAM the triplet at +1 is 0.55 eV lower than the closed shell, and takes its place. At the closed shell's structure instead, the triplet lies 0.37 eV lower than the closed shell. No state with opposed spins and no net moment was sought.", "At a charge of +1, DD-RSH-CAM leaves a force of 1.1 eV/Å, net of any in the perfect cell, on an atom, so that state might gain up to some tenths of an eV by relaxing.", "Each charge's spin was chosen at a k-point that splits degenerate levels, and in PBEsol unless another came close there or a triplet was run as above, so a higher one may be the true one. Only the nearest neighbours are listed, so longer bonds may be left out.", "With two or more holes, this defect may have a lower structure than the search found, since the atoms around it can then bond or move in more ways than were tried. So the values that this is likeliest to change aren't given, and the others are for the structures that were found."]}, "run_times": {"this_property": ["Our DFT code, r²SCAN DFPT permittivity and Born charges with their ground state (16 atoms, 54 k-points, further k-points of its own for the field's response): 38 s on 4 vCPUs (Intel Xeon 6975P-C).", "Our DFT code, RPA@r²SCAN dielectric matrix at one q-point with its ground state (16 atoms, 4 k-points, 720 empty bands, 150 eV screening cutoff): 21 s on 16 vCPUs (AMD EPYC).", "Our DFT code, DD-RSH-CAM single point (16 atoms, 36 k-points): 51 s on 16 vCPUs (AMD EPYC).", "Our DFT code, DD-RSH-CAM's screened stand-in single point with band energies (16 atoms, 36 k-points, bands at 3 k-points): 53 s on 16 vCPUs (AMD EPYC).", "Our DFT code, r²SCAN single point (16 atoms, 54 k-points): 17 s on 4 vCPUs (Intel Xeon Platinum 8259CL).", "Our DFT code, HSE06 single point with band energies (16 atoms, 36 k-points, bands at 3 k-points): 67 s on 16 vCPUs (Intel Xeon).", "Our DFT code, r²SCAN single point with band energies (16 atoms, 108 k-points, bands at 4 k-points): 25 s on 4 vCPUs (Intel Xeon 6975P-C).", "Our DFT code, r²SCAN DFPT Γ-point phonons, permittivity and Born charges with their ground state (16 atoms, 54 k-points, further k-points of its own for the field's response): 1.7 min on 4 vCPUs (Intel Xeon 6975P-C).", "pydefect, finite-size charge corrections, 33 runs: 1 to 3 s each on 4 vCPUs, summing to 60 s.", "Our DFT code, r²SCAN relaxation of a supercell's atoms, to compare its spins, 2 runs (64 atoms, 1 k-point): 93 s (3 steps) and 3.5 min (spin-polarised, 4 steps) on 4 vCPUs (Intel Xeon).", "Our DFT code, DD-RSH-CAM single point of a supercell, to compare its spins, 3 runs (64 atoms, 1 k-point): from 2.8 min to 3.8 min (spin-polarised) on 4 vCPUs (Intel Xeon), summing to 10 min.", "Its runs, timed or not, include those on the perfect crystal, and the semilocal search for the defect's structures."]}}